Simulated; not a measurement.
{"formula": "CaAg2AlS4", "space_group": "I-42m", "property": "optical response and colour of a metal", "method": {"name": "r²SCAN", "program": "dft", "known_error": "In our tests on 21 metals, its reflectance near 633 nm missed the measured one by 4 percentage points in the median, but by 19 to 28 in copper, TiN and AuAl₂, and in an earlier test by 38 in VN."}, "notes": ["The spectrum is that of independent particles, without local fields or spin–orbit coupling. The free electrons' damping isn't calculated, but taken as 0.1 eV. The transitions between bands are smeared by 0.1 eV, and their lifetimes, which would smooth peaks and dips, are left out.", "A reflectance is a flat surface's at normal incidence, and the colour is that of its mirror reflection in daylight. They and ε are means over polarisations. The film is free-standing and has that mean ε, and the sunlight is AM1.5G. The sphere is far smaller than the wavelength, and a value for a range is a mean over photon energy. The dip is the lowest clear local minimum from 390 to 750 nm, and its place is only rough.", "r²SCAN puts the filled d bands of Ag too high, so any transitions from them begin too low, in a true metal by some tenths of an eV.", "The lowest plasmon is taken as the first energy at which ε₁ rises through zero with an ε₂ under 2, or under 5 if that zero is sharp. The strongest peak of energy loss can lie far higher. Over 8 eV ε₁ often grazes zero, so the plasmon can be many eV wide, and another zero could have counted. Its energy hasn't been tested against measurement."], "structure": {"cell": {"a": 6.838, "c": 7.127}, "sites": [["Ag", "4d", 0, 0.5, 0.25], ["Ca", "2a", 0, 0, 0], ["Al", "2b", 0, 0, 0.5], ["S", "8i", 0.1896, 0.1896, 0.3146]], "relaxed_in": "r²SCAN", "starting_structure": "a calculated one from the Alexandria database"}, "values": {"unscreened_plasma_energy_of_free_electrons_eV": 2.46, "least_unscreened_plasma_energy_over_polarisations_eV": 1.33, "polarisation_of_plasmon_and_onset": "across c", "lowest_plasmon_eV": 17.1, "interband_onset_eV": 0.39, "reflectance_percent": {"450 nm": 22, "550 nm": 19, "633 nm": 15, "650 nm": 14}, "permittivity_at_633_nm": {"ε1": 4.7, "ε2": 1.2}, "dip_in_reflectance": {"wavelength_nm": 740, "reflectance_percent": 13}, "interband_ε2": {"0.5 eV": 2.8, "0.75 eV": 6.7, "1 eV": 3.0, "1.25 eV": 1.4, "1.5 eV": 1.8, "2 eV": 1.1, "3 eV": 2.2, "5 eV": 5.6}, "colour_CIELAB": {"L*": 50, "a*": -4, "b*": -5, "C*": 6}, "sunlight_absorbed_by_an_opaque_piece_percent": 78, "daylight_through_a_10_nm_film_percent": 80, "width_of_hyperbolic_range_eV": 0.0, "absorption_of_a_small_sphere_in_water_um2_per_um3": {"400 to 700 nm": 6.3, "700 to 1350 nm": 10}, "mean_interband_ε2_from_800_to_2500_nm": 3.5}, "ground_state": {"method": "r²SCAN", "program": "dft", "energy_above_hull_meV_per_atom": 70, "magnetic_order": "none"}, "notes_on_the_results": {"notes": ["The free electrons' plasma energy is 2.46 eV (2.9 across c and 1.3 along c). The plasmon is given for light polarised across c, where the crystal conducts best. That polarisation's ε₁ first rises through zero at 1.22 eV, but with an ε₂ of 2.5 that is too damped to count as a plasmon. With such a loss a zero counts only if its width is under a fifth of its energy, and this one's width is 0.28 eV, which depends on the assumed damping. The lowest zero that is sharp, or has little loss, is the plasmon at 17.10 eV.", "Up to 8 eV, the mean ε₂ of the transitions between bands has local peaks of 7.2 at 0.7 eV, 3.3 at 2.8 eV and 8.1 at 6.1 eV. For light polarised across c, the ε₂ of the transitions between bands first reaches 1 at 0.39 eV. A clear window, in which it stays under 1 just above the plasmon, is looked for only where the plasmon lies under 5 eV.", "Between 0.5 and 5 eV, a small sphere of it in water absorbs with its most prominent peak at 1.10 eV, where its cross-section for each volume is 19 μm² per μm³ and ε is −2.1 + 3.6i for the polarisation that absorbs most. The sphere's plasmon needs ε₁ near −3.5 and a small ε₂.", "From 0.52 eV to 1.21 eV, ε₁ is negative for one polarisation and positive for another. But to count as hyperbolic it has to be larger in size than ε₂ in both, and no such range is 0.05 eV wide. Within that stretch it comes nearest at 0.88 eV, where ε is −5.8 + 7.3i across c and 2.9 + 1.2i along c."]}, "run_times": {"this_property": ["r²SCAN single point with independent-particle optics (8 atoms, 7×7×7 k-mesh, 91 bands, k·p interpolation between the k-points): 59 s on 4 vCPUs (AMD EPYC)."]}}